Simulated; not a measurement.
{"fragment": "Ti(C6H6)2", "formula": "TiC12H12", "covered_by": "CH3*, 14 in the cell, or 7.7 a nm²", "abbreviations": {"C6H6": "benzene, C6H6"}, "face": "C54-TiSi₂(111)", "about": "Part of a network of reactions for the thermal atomic layer deposition of TiSi2 on itself. The slab was cut from the crystal at rev-vdW-DF2's lattice (a = 4.805, b = 8.267, c = 8.541 Å), and is 6.9 Å thick, with its lowest 42% of atoms held and Si outermost. In rev-vdW-DF2 it had the lowest surface energy of 26 endings of 9 low-index faces that aren't polar, each in its smallest cell, at chemical potentials midway between those of the film's equilibria with its two neighbouring solids. In rev-vdW-DF2's tests of this slab with Cl, CO and an adatom, a finer k-mesh than the energies' moved an energy of adsorption by up to 0.01 eV (1.1%), a wider cell (where the site was the same) by 0.006 eV (0.5%), and more held layers by 0.04 eV (3.5%), where the percentages are of those energies' mean size. The film is taken to be this form of the crystal, though it may grow in another, or be amorphous.", "method": "Plane-wave PAW DFT in our DFT code. rev-vdW-DF2 made the structures and vibrations, from starts that learned potentials proposed, and r²SCAN+rVV10, optB88-vdW and RPBE are single points on those structures. optB88-vdW is close kin to rev-vdW-DF2, so their agreement shows little. RPBE has no dispersion, so it binds large fragments too weakly, to the slab and to each other. A star marks what is adsorbed. Energies are electronic, with no zero-point energy unless they say so. PET-MAD ran with D3 dispersion. The slab is Ti32Si64, with its lowest 40 atoms held, in a cell of 1.82 nm² by 27.5 Å, with a dipole correction. Its k-mesh is 2×2 shifted for structures and 2×2 shifted for energies, which are extrapolated from a Gaussian smearing of 0.2 eV. Each energy had a search for lower electronic states. rev-vdW-DF2's also tested for a magnet, and the other methods have spin only where it found one. In a bond or a structure the slab's atoms are marked (s) and the layer's (l), and z is from the slab's highest atom under the layer alone. Atoms count as bonded within 1.22 times the sum of their covalent radii plus 0.1 Å, and hollows of different stacking aren't told apart. Wavenumbers are with the slab held still, so by the reduced mass the stretch of a bond to one of its atoms is too low, by up to about half where that atom is much the lighter. The layer is held still too, so the stretch of a heavy atom's bond to one of its light atoms can be several times too low. The layer's copies are spectators, and whatever the equation names is added to them. Every structure has that same count, which stay whole on the slab but are arranged anew, and its energy is taken against the layer alone, as its own search arranged it, which needn't be the lowest way. What is added can squeeze the spectators into the rest of a small cell, which can cost more than on a wide face at this coverage. Only a metal atom that is added, bare or in a complex, may bond to spectators, and not if one of its ligands is their like. Any other bond to one counts as another species, and so as another step. Whether such a layer would form, or last at a process's temperature, isn't tested here.", "the_layer_alone_in_rev-vdW-DF2": {"copies_by_their_bonds": {"C to 1 Si": 12, "C to 1 Si; H to 1 Ti": 2}, "it_rebuilds_the_face": "It moves atoms of the slab by up to about 0.9 Å."}, "known_errors": ["Against 9 binding energies of H, O and small molecules on Ru, Rh and Ir, derived from measurements, the mean absolute error was 0.33 eV (29% of the mean size) in rev-vdW-DF2, 0.49 (43%) in r²SCAN+rVV10, 0.33 (29%) in optB88-vdW and 0.29 (25%) in RPBE. In rev-vdW-DF2, all of them were too strong. RPBE's error is mostly that of NH₃ and two alkanes, which it binds too weakly or not at all. In rev-vdW-DF2, 7 differences between them of over 0.2 eV (0.61 on average) were 25% off, and 100% had the right sign. So rev-vdW-DF2 missed our pass mark (0.2 eV and 25%, with differences under 50% off and 85% right in sign). Trends between faces are barely tested. No measured case had a halogen, a precursor or a large ligand, or was on Mo or a compound.", "In all 26 whole reactions that were checked against tabulated enthalpies (of metal halides, carbonyls and RuO₄), all four methods put the way from the gaseous precursor to the film too far uphill, by a mean 1.6 to 1.9 eV a molecule (47% to 57% of the mean size). Their spread doesn't show this error, and how it's shared among the steps is unknown.", "That check is of clean faces. Among spectators only two values were checked, water's binding among O on Ru and CO's barrier to burning among O on Rh (with 0.44 of a layer, against the measured 0.5), and the mean absolute error was 0.18 eV (20% of the mean size) in rev-vdW-DF2, 0.33 (37%) in r²SCAN+rVV10, 0.18 (21%) in optB88-vdW and 0.27 (30%) in RPBE. These are too few for a pass.", "A lower arrangement may exist. A fragment that is no step's reactant has seldom had such a start.", "Of 161 random states and tops on covered faces, a search twice as long from another seed found one lower by over 0.1 eV for 29 (18%), by 1.12 eV at most, and only a higher one for 25. It found one for 1 of the 2 that had none.", "In 14 random cases with no spin in the narrower cells, VASP's r²SCAN+rVV10 gave the saddles' heights over their two ends within 0.008 eV of this program's on average (1.0% of their mean size), and 0.04 eV at worst."], "search": "The learned potential PET-MAD relaxed 112 starts, and then 64 changes to the lowest. The starts brought the free molecule down onto the layer or into a hole in it, or took its poses from the clean face, so a lower form may lie behind a barrier. Some were set aside, as one of the slab's atoms left its site (45 starts). Another learned potential relaxed the lowest again. DFT relaxed 4 of the proposed structures.", "reaction": "Ti(C6H6)2(g) → Ti(C6H6)2*", "its_energy_eV": {"covered": {"rev-vdW-DF2": -0.53, "r²SCAN+rVV10": -0.6, "optB88-vdW": -0.74, "RPBE": 0.55, "range": "1.29 eV, 213% of their mean size (0.21 eV without RPBE)", "signs": "differ, but only by RPBE's"}, "clean": {"rev-vdW-DF2": -1.06, "r²SCAN+rVV10": -1.16, "optB88-vdW": -1.16, "RPBE": 0.24}}, "rise_from_the_clean_face_eV": {"rev-vdW-DF2": 0.53, "r²SCAN+rVV10": 0.56, "optB88-vdW": 0.42, "RPBE": 0.31, "range": "0.25 eV, 55% of their mean size (0.14 eV without RPBE)", "signs": "agree"}, "in_rev-vdW-DF2": {"bonded": "it lies clear of the slab", "bonded_on_the_clean_face": "Ti to 1 Si", "bonds_to_the_slab_Å": "none, and the nearest contact is 3.38 Å", "own_bonds_Å": {"Ti1–C2": 2.25, "Ti1–C4": 2.26, "C2–C4": 1.43, "Ti1–C6": 2.26, "C4–C6": 1.43, "Ti1–C8": 2.25, "C6–C8": 1.43, "Ti1–C10": 2.25, "C8–C10": 1.43, "Ti1–C12": 2.24, "C2–C12": 1.43, "C10–C12": 1.43, "Ti1–C14": 2.25, "Ti1–C16": 2.26, "C14–C16": 1.43, "Ti1–C18": 2.26, "C16–C18": 1.43, "Ti1–C20": 2.25, "C18–C20": 1.43, "Ti1–C22": 2.24, "C20–C22": 1.43, "Ti1–C24": 2.24, "C14–C24": 1.43, "C22–C24": 1.43}, "bader_charge_e": 0.06, "bader_charges_e": {"Ti1": 1.46, "C2": -0.15, "C4": -0.15, "C6": -0.16, "C8": -0.15, "C10": -0.15, "C12": -0.15, "C14": -0.15, "C16": -0.16, "C18": -0.17, "C20": -0.16, "C22": -0.16, "C24": -0.15}, "work_function_eV": {"the_layer_alone": 3.83, "with_it": 3.57}, "wavenumbers_cm-1": "29 34 41 47 57 62 69 83 93 252 303 304 396 397 403 408 411 444 445 591 591 595 599 601 607 687 699 739 740 742 743 786 787 815 816 858 860 944 946 976 977 979 979 1005 1020 1095 1096 1110 1113 1119 1120 1296 1299 1355 1364 1399 1400 1401 1402 1407 1407 1454 1456 3099 3101 3104 3106 3108 3108 3116 3117 3118 3118 3125 3126", "to_the_nearest_spectators_Å": ["H19–H(l) 2.24", "H19–H(l) 2.25", "H7–H(l) 2.37"], "structure_Å": "Ti1 0.00 0.00 4.90; C2 0.39 2.13 5.50; H3 1.31 2.70 5.36; C4 -0.61 2.13 4.48; H5 -0.45 2.71 3.57; C6 -1.79 1.35 4.64; H7 -2.54 1.33 3.85; C8 -1.98 0.57 5.82; H9 -2.87 -0.05 5.92; C10 -0.98 0.57 6.84; H11 -1.11 -0.05 7.72; C12 0.20 1.35 6.68; H13 0.98 1.33 7.44; C14 0.70 -2.06 5.46; H15 0.55 -2.59 6.39; C16 -0.24 -2.19 4.40; H17 -1.13 -2.81 4.53; C18 -0.05 -1.46 3.18; H19 -0.77 -1.56 2.37; C20 1.08 -0.61 3.03; H21 1.21 -0.05 2.10; C22 2.03 -0.49 4.08; H23 2.88 0.19 3.97; C24 1.84 -1.22 5.30; H25 2.55 -1.10 6.11; H(l) -1.29 0.47 1.58; H(l) -2.69 -1.47 1.21; H(l) -3.90 1.39 1.91"}, "notes": ["Ti(C6H6)2* is bound differently on the clean face (Ti to 1 Si), so the two faces' values are of unlike states."], "notes_on_the_results": {"doubts": ["Ti(C6H6)2*, with the layer, moves an atom of the slab by about 0.89 Å, so it doesn't simply lie on the face as that was cut."]}, "run_times": ["a search for a fragment's layers with the learned potential PET-MAD (224 atoms): 9,991 s on 16 vCPUs (Intel Xeon).", "anneals by molecular dynamics, and relaxations with a learned potential, and not DFT (152 atoms): 114 s on one shared H100.", "relaxations with a learned potential, and not DFT, 2 runs (152 to 177 atoms): 2 to 3 s each on one shared H100.", "rev-vdW-DF2 relaxation of a slab in our DFT code, 8 runs (152 to 177 atoms): 168 to 1,818 s each on 16 vCPUs (AMD EPYC, Intel Xeon).", "rev-vdW-DF2 single point on a slab in our DFT code, with a search for lower electronic states, 4 runs (152 to 177 atoms): 94 to 816 s each on 16 vCPUs (AMD EPYC, Intel Xeon).", "a search for a fragment's poses with the learned potential PET-MAD (121 atoms): 1,454 s on 16 vCPUs (AMD EPYC).", "a search for a fragment's poses among spectators with the learned potential PET-MAD (177 atoms): 1,751 s on 16 vCPUs (AMD EPYC).", "r²SCAN+rVV10 single point on a slab in our DFT code, with a search for lower electronic states, 2 runs (152 to 177 atoms): 127 to 212 s each on 16 vCPUs (AMD EPYC, Intel Xeon).", "optB88-vdW single point on a slab in our DFT code, with a search for lower electronic states, 2 runs (152 to 177 atoms): 63 to 150 s each on 16 vCPUs (AMD EPYC, Intel Xeon).", "RPBE single point on a slab in our DFT code, with a search for lower electronic states, 2 runs (152 to 177 atoms): 47 to 51 s each on 16 vCPUs (Intel Xeon).", "rev-vdW-DF2 force constants of an adsorbate by finite differences in our DFT code, 5 runs (177 atoms): 1,000 to 2,240 s each on 16 vCPUs (Intel Xeon)."]}